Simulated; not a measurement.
{"formula": "LaNi4Al8", "space_group": "I4/mmm", "property": "relaxed structure and formation energy", "method": {"name": "r²SCAN", "program": "dft", "known_error": "On alloys and other crystals with few anions or none in our tests, it missed measured formation enthalpies by 0.05 eV per atom and volumes by 1.5% on average. Its competing phases and elements may have used any of our builds. Put on one zero, their energies agreed within 0.13 meV per atom in nine of ten, but about one magnetic run in fifty ended in another state."}, "notes": ["A learned potential took the relaxation's first steps, and DFT finished it. No distortion of lower symmetry was looked for, except any that an order of spins or orbitals brings, so the crystal may be unstable against one.", "The hull is built from a list of measured and predicted phases of these elements, in the same method. Most of those were relaxed by a learned potential and then loosely by DFT, which in a few left the potential's cell as it was.", "In our tests the cohesive energies of 22 transition metals missed by 0.4 eV per atom on average, and a compound carries its elements' errors in proportion.", "The states at the Fermi level are averaged over about 0.1 eV.", "A label such as Al1 counts that element's sites, in the structure's order.", "The formation energy is relative to double hcp La, ferromagnetic fcc Ni and fcc Al.", "Our list of phases has no other structure of this formula, so none was compared."], "values": {"formation_energy_eV_per_atom": -0.573, "energy_above_hull_meV_per_atom": 64, "cohesive_energy_eV_per_atom": 4.52, "band_gap_eV": 0.0, "states_at_fermi_level_per_eV_per_atom": 0.37, "unenhanced_sommerfeld_coefficient_mJ_per_K2_per_mol_of_atoms": 0.87, "density_g_per_cm3": 5.13, "volume_Å3_per_atom": 14.67, "magnetic_order": "none", "dimensions_of_bonding": 3, "is_polar": false, "nearest_neighbours_Å": {"Ni–Al": 2.52, "La–Al": 3.01}, "neighbours": {"La": "12 Al (4 at 3.01 and 8 at 3.20 Å) and 8 Ni at 3.32 Å", "Ni": "8 Al (4 at 2.52 and 4 at 2.65 Å), 2 Ni at 2.53 Å and 2 La at 3.32 Å [icosahedron]", "Al1": "4 Ni at 2.65 Å, 9 Al (5 at 2.66 to 2.74 and 4 at 3.16 Å) and 1 La at 3.01 Å", "Al2": "4 Ni at 2.52 Å, 6 Al (2 at 2.72, 2 at 2.74 and 2 at 2.77 Å) and 2 La at 3.20 Å [distorted icosahedron]"}, "lowest_mixture_of_other_formulas": [{"formula": "LaNi2Al5", "space_group": "Immm", "share_of_atoms": 0.615, "formation_energy_eV_per_atom": -0.636, "structure_is_from": "the Materials Project"}, {"formula": "Ni2Al3", "space_group": "P-3m1", "share_of_atoms": 0.385, "formation_energy_eV_per_atom": -0.64, "structure_is_from": "the Materials Project"}], "energy_above_that_mixture_meV_per_atom": 64}, "structure": {"cell": {"a": 8.674, "c": 5.07}, "sites": [["La", "2a", 0, 0, 0], ["Ni", "8f", 0.25, 0.25, 0.25], ["Al", "8i", 0.3467, 0, 0], ["Al", "8j", 0.274, 0.5, 0]], "relaxed_in": "r²SCAN", "before_relaxation": {"source": "a calculated one from the Alexandria database", "space_group": "I4/mmm", "cell": {"a": 8.719, "c": 5.128}, "sites": [["La", "2a", 0, 0, 0], ["Ni", "8f", 0.25, 0.25, 0.25], ["Al", "8i", 0.3463, 0, 0], ["Al", "8j", 0.2745, 0.5, 0]]}}, "notes_on_the_results": {"notes": ["The relaxed crystal is itself among the listed phases, one built by analogy with a form of LaFe₄Al₈.", "No lower state came from starting with parallel or opposed spins. The first, coarse run had moments, which died in the relaxation."]}, "run_times": {"relaxation_and_ground_state": ["The learned potential PET-OMat, first guess at the structure, which DFT may not use (13 atoms): 10 s on 4 vCPUs (AMD EPYC).", "r²SCAN single point, 8 runs (13 atoms): from 10 s (160 k-points, light settings) to 22 s (160 k-points, spin-polarised, light settings) on 4 vCPUs (AMD EPYC), summing to 2.1 min.", "r²SCAN single point, 4 runs (spin-polarised, light settings): from 9 s (13 atoms, 160 k-points) to 19 s (26 atoms, 96 k-points) on 16 vCPUs (AMD EPYC), summing to 49 s.", "r²SCAN relaxation, 3 runs (13 atoms): from 10 s (500 k-points, 4 steps) to 15 s (180 k-points, spin-polarised, 5 steps) on 16 vCPUs (AMD EPYC), summing to 37 s.", "r²SCAN single point with band energies (13 atoms, 256 k-points, bands at 140 k-points): 10 s on 16 vCPUs (AMD EPYC).", "Together these used 35 vCPU-minutes."]}}